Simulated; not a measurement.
{"formula": "YMnInS3", "space_group": "Pnma", "property": "orbital make-up of the electronic states", "method": {"name": "r²SCAN, with Löwdin's projections of the states", "program": "our DFT code", "known_error": "In our tests on 61 crystals, our DFT code and VASP agreed within 0.05 eV on a centre and 1 point on a share nine times in ten, but another choice of orbitals often changes a share by 10 to 60% of itself, and typically moves a centre by 0.1 eV, or by 0.3 for an early metal's d and 0.7 for a metal's p."}, "notes": ["Our DFT code projects the states on free atoms' orbitals, made orthogonal by Löwdin's method, and our own script averages over energy, so counts and shares are approximate.", "A shell's centre is the mean energy of the middle 80% of its filled states, over all its element's atoms, and its marks are the means around their 10% and 90% points. Its count includes its share of the bonds, so a formally empty shell has one too.", "Energies are from the valence-band top, and states are counted down to −12 eV, or −17 for Y 4d, In 5s, In 5p and S 3p. A shell may have gaps between its marks, so its centre is a mean and needn't be a level. Weight in a distant band can pull a mark far out, and the centre too.", "The shares of the highest filled and the lowest empty state are means over any states that are degenerate with them. Those within 0.3 eV can differ, since a flatter band nearby can outweigh that state.", "The rest of the states lies in shells that aren't named, such as most elements' outer s, or in no orbital, as between the atoms. Most metals' empty p shells aren't projected on, so their neighbours' counts and shares take in part of that weight.", "The d shell of Y is wide enough to take in part of the neighbours' states, so its weight in the filled states can be too high.", "These states are calculated without spin–orbit coupling, which would split In 5p.", "The remaining notes are on the crystal's structure and ground state.", "r²SCAN can choose the wrong magnetic order, or give one to a crystal that really has none."], "caution": "The crystal's structure or ground state is in some doubt; see the notes after the results.", "values": {"filled_shells": {"Y 4d": {"electrons_per_atom": 1.7, "centre_eV": null, "lower_mark_eV": null, "upper_mark_eV": -1.6}, "Mn 3d": {"electrons_per_atom": 5.3, "centre_eV": -2.96, "lower_mark_eV": -4.4, "upper_mark_eV": -1.1}, "In 5s": {"electrons_per_atom": 1.7, "centre_eV": -3.45, "lower_mark_eV": -6.3, "upper_mark_eV": -0.4}, "In 5p": {"electrons_per_atom": 1.2, "centre_eV": null, "lower_mark_eV": null, "upper_mark_eV": -0.9}, "S 3p": {"electrons_per_atom": 4.8, "centre_eV": -3.1, "lower_mark_eV": -5.0, "upper_mark_eV": -1.3}}, "shares_within_0.3_eV_of_the_valence_band_top_percent": {"S 3p": 38, "Mn 3d": 25, "In 5s": 19, "In 5p": 9, "Y 4d": 4, "the rest": 5}, "shares_within_0.3_eV_of_the_conduction_band_bottom_percent": {"Mn 3d": 29, "In 5p": 24, "Y 4d": 22, "S 3p": 9, "In 5s": 3, "the rest": 13}, "shares_of_the_highest_filled_state_percent": {"S 3p": 37, "Mn 3d": 28, "In 5s": 18, "In 5p": 7, "Y 4d": 5, "the rest": 5}, "shares_of_the_lowest_empty_state_percent": {"In 5p": 38, "Mn 3d": 24, "Y 4d": 10, "S 3p": 10, "In 5s": 3, "the rest": 16}}, "structure": {"cell": {"a": 11.853, "b": 3.945, "c": 11.638}, "sites": [["Y", "4c", 0.0144, 0.25, 0.1655], ["Mn", "4c", 0.2759, 0.25, 0.8377], ["In", "4c", 0.1676, 0.25, 0.5421], ["S", "4c", 0.1051, 0.25, 0.9459], ["S", "4c", 0.2528, 0.25, 0.212], ["S", "4c", 0.4765, 0.25, 0.8287]], "relaxed_in": "r²SCAN", "starting_structure": "a calculated one from the Open Quantum Materials Database"}, "ground_state": {"method": "r²SCAN", "program": "our DFT code", "energy_above_hull_meV_per_atom": 84, "magnetic_order": "antiferromagnetic"}, "notes_on_the_results": {"notes": ["Part of Y 4d lies far down, among the s bands, which pull its lower mark down to −12.5 eV, and can pull its centre too, which comes out at −4.21 eV, so neither is given as a value.", "Part of In 5p lies far down, among the s bands, which pull its lower mark down to −12.9 eV, and can pull its centre too, which comes out at −4.68 eV, so neither is given as a value.", "The remaining notes are on the crystal's structure and ground state.", "Without a U, the gap in r²SCAN of a compound with moments on an open d shell can be several times too narrow."]}, "run_times": {"this_property": ["Our DFT code, r²SCAN single point with density of states (48 atoms, 36 k-points, 175-point k-mesh for the density of states, spin-polarised): 7.7 min on 16 vCPUs (AMD EPYC)."]}}